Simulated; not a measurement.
{"formula": "Cs2RbTl3Cl6", "space_group": "C2/m", "property": "relaxed structure and formation energy", "method": {"name": "r²SCAN+rVV10", "program": "our DFT code"}, "notes": ["A learned potential took the relaxation's first steps, and DFT finished it. No distortion of lower symmetry was looked for, except any that an order of spins or orbitals brings, so the crystal may be unstable against one.", "The values with spin–orbit coupling rest on a further run, with no atom moved. All the others leave it out. In our tests on six compounds, our DFT code and VASP differed by 0.01 eV per atom on average in the coupling's effect on the formation energy.", "The hull is built from a list of measured and predicted phases of these elements, in the same method. Most of those were relaxed by a learned potential and then loosely by DFT, which in a few left the potential's cell as it was.", "Without spin–orbit coupling, which lowers free atoms of Tl, Pb, Bi and Po, the cohesive energy is too high.", "A label such as Tl1 counts that element's sites, in the structure's order.", "The formation energy is relative to bcc Cs, bcc Rb, hcp Tl and Cl₂ molecules.", "Our list of phases has no other structure of this formula, so none was compared.", "Without spin–orbit coupling, the gap in r²SCAN+rVV10 of a halide of Tl or Pb is typically about 10% too narrow.", "With spin–orbit coupling a gap in r²SCAN+rVV10 is usually too narrow, so it needn't be nearer the real one than the gap without."], "structure": {"cell": {"a": 20.076, "b": 4.673, "c": 9.251, "beta": 101.2}, "sites": [["Cs", "4i", 0.3326, 0, 0.684], ["Rb", "2a", 0, 0, 0], ["Tl", "2c", 0, 0, 0.5], ["Tl", "4i", 0.334, 0, 0.1791], ["Cl", "4i", 0.1602, 0, 0.5783], ["Cl", "4i", 0.1641, 0, 0.0483], ["Cl", "4i", 0.4931, 0, 0.2486]], "relaxed_in": "r²SCAN+rVV10", "before_relaxation": {"source": "a calculated one from the Alexandria database", "space_group": "C2/m", "cell": {"a": 20.716, "b": 4.766, "c": 9.486, "beta": 102.62}, "sites": [["Cs", "4i", 0.3337, 0, 0.6726], ["Rb", "2a", 0, 0, 0], ["Tl", "2c", 0, 0, 0.5], ["Tl", "4i", 0.3366, 0, 0.1683], ["Cl", "4i", 0.1614, 0, 0.5903], ["Cl", "4i", 0.1643, 0, 0.0626], ["Cl", "4i", 0.4945, 0, 0.2481]]}}, "values": {"formation_energy_eV_per_atom": -1.726, "energy_above_hull_meV_per_atom": 42, "cohesive_energy_eV_per_atom": 3.17, "band_gap_eV": 3.78, "gap_is_direct": false, "least_direct_gap_eV": 3.9, "density_g_per_cm3": 4.59, "volume_Å3_per_atom": 35.48, "magnetic_order": "none", "formation_energy_with_spin_orbit_eV_per_atom": -1.681, "band_gap_with_spin_orbit_eV": 3.59, "least_direct_gap_with_spin_orbit_eV": 3.7, "dimensions_of_bonding": 3, "is_polar": false, "nearest_neighbours_Å": {"Tl–Cl": 3.13, "Rb–Cl": 3.24, "Cs–Cl": 3.39}, "neighbours": {"Cs": "6 Cl at 3.39 to 3.43 Å [CsCl₆ octahedron, angles 87 to 95°]", "Rb": "6 Cl (2 at 3.24 and 4 at 3.30 Å) [RbCl₆ octahedron, angles 85 to 95°]", "Tl1": "6 Cl (2 at 3.16 and 4 at 3.28 Å) [TlCl₆ octahedron, angles 86 to 94°]", "Tl2": "6 Cl at 3.13 to 3.39 Å [TlCl₆ octahedron, angles 84 to 98°]", "Cl1": "3 Tl (1 at 3.16 and 2 at 3.23 Å) and 3 Cs (2 at 3.39 and 1 at 3.41 Å)", "Cl2": "3 Tl (2 at 3.15 and 1 at 3.39 Å), 1 Rb at 3.24 Å and 2 Cs at 3.40 Å", "Cl3": "3 Tl (1 at 3.13 and 2 at 3.28 Å), 2 Rb at 3.30 Å and 1 Cs at 3.43 Å"}, "lowest_mixture_of_other_formulas": [{"formula": "TlCl", "space_group": "Pm-3m", "share_of_atoms": 0.5, "formation_energy_eV_per_atom": -1.214, "structure_is_from": "the Materials Project"}, {"formula": "CsCl", "space_group": "Pm-3m", "share_of_atoms": 0.333, "formation_energy_eV_per_atom": -2.341, "structure_is_from": "the Materials Project"}, {"formula": "RbCl", "space_group": "Pm-3m", "share_of_atoms": 0.167, "formation_energy_eV_per_atom": -2.282, "structure_is_from": "the Materials Project"}], "energy_above_that_mixture_meV_per_atom": 42}, "notes_on_the_results": {"notes": ["Through its 6 Cl, each Tl shares edges with 6 Tl. That count leaves out Cs and Rb.", "The RbCl in the mixture lies 5 meV per atom below its usual form, which is in space group Fm-3m (COD 9009736).", "No moments survive from a start with parallel spins.", "The band gap is indirect, from the zone-boundary point k = (0.5, 0.5, −0.5) to the zone-boundary point k = (1, 0, −0.5). The least direct gap lies at the zone-boundary point k = (1, 0, −0.5). Here k is in the reciprocal axes of the conventional cell."], "on_the_method": {"known_error": "On compounds with a large volume per atom in our tests, it missed measured formation enthalpies by 0.06 eV per atom and volumes by 1.7% on average. Its competing phases and elements may have used any of our builds. Put on one zero, their energies agreed within 0.13 meV per atom in nine of ten, but about one magnetic run in fifty ended in another state."}}, "run_times": {"relaxation_and_ground_state": ["The learned potential PET-MAD, first guess at the structure, which DFT may not use (12 atoms): 18 s on 4 vCPUs (AMD EPYC).", "Our DFT code, r²SCAN+rVV10 single point, 2 runs (12 atoms, 25 k-points): 7 s and 8 s (spin-polarised) on 4 vCPUs (AMD EPYC).", "Our DFT code, r²SCAN+rVV10 relaxation, 2 runs (12 atoms): 8 s (25 k-points, 8 steps) and 9 s (96 k-points, 2 steps) on 16 vCPUs (Intel Xeon).", "Our DFT code, r²SCAN+rVV10 single point with band energies, 2 runs (12 atoms, 25 k-points): 8 s (bands at 31 k-points) and 9 s (bands at 63 k-points) on 16 vCPUs (Intel Xeon).", "Our DFT code, r²SCAN+rVV10+SOC single point with band energies, 2 runs (12 atoms, 25 k-points): 20 s (bands at 11 k-points) and 21 s (with a search for the band edges over many further k-points) on 16 vCPUs (Intel Xeon).", "Together these used 22 vCPU-minutes."]}}